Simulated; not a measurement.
{"formula": "KAuNpTe3", "space_group": "Cmcm", "property": "Mössbauer parameters", "of": {"nucleus": "237Np"}, "method": {"name": "r²SCAN+rVV10", "program": "dft", "known_error": "In our tests its isomer shifts missed 6 measured ones by 6 mm/s on average, of a range of 92."}, "notes": ["The parameters are for atoms at rest. They are calculated with harder PAW data than usual. Velocities are for the γ ray of 59.54 keV. The coupling is eQVzz, for the ground level's tabulated quadrupole moment Q of +3886 mb (Stone, IAEA, INDC(NDS)-0833, 2021).", "The isomer shift is against NpAl₂, from the density at the nucleus by a straight line that is fitted to the measured shifts of 6 sites. So few sites, of which only one is in a metal, make the known error itself unsure. The one of Np(VI) was missed by 16 mm/s when it was left out of the fit. We haven't compared this nucleus's calculated couplings with measured ones.", "Spin–orbit coupling is left out, which can move the gradients at and beside Au, Np and Te. In our tests it moved some heavy elements' by next to nothing, and Bi's in Bi₂Se₃ by over half.", "The gradients are those of the magnetic state, whose order, uneven filling of the orbitals or slight distortion can give a site a gradient or an asymmetry that the structure's symmetry forbids.", "The remaining notes are on the crystal's structure and ground state.", "A partly filled 5f shell has several states in r²SCAN, and a calculation can end in one that is up to 0.1 eV per atom above the lowest, with another gap and another ranking of the magnetic orders.", "The ground state's moments on neptunium are the spins alone, without the orbital moments that spin–orbit coupling brings. The real moments on neptunium, and their order, may be quite different, or they may vanish.", "With moments on an open 5f shell, the gap in r²SCAN+rVV10 was typically one to two thirds of HSE06's in our tests, both without spin–orbit coupling, which may narrow them.", "r²SCAN+rVV10 can choose the wrong magnetic order, or give one to a crystal that really has none."], "caution": "The crystal's structure or ground state is in some doubt; see the notes after the results.", "values": {"sites": {"Np": {"isomer_shift_mm_per_s": 10, "quadrupole_coupling_mm_per_s": null}}}, "structure": {"cell": {"a": 4.379, "b": 15.4, "c": 11.335}, "sites": [["K", "4c", 0, 0.2431, 0.25], ["Au", "4c", 0, 0.5362, 0.25], ["Np", "4a", 0, 0, 0], ["Te", "4c", 0, 0.9242, 0.25], ["Te", "8f", 0, 0.3642, 0.5504]], "relaxed_in": "r²SCAN+rVV10", "starting_structure": "a calculated one from the Open Quantum Materials Database"}, "ground_state": {"method": "r²SCAN+rVV10", "program": "dft", "energy_above_hull_meV_per_atom": 0, "magnetic_order": "antiferromagnetic"}, "notes_on_the_results": {"notes": ["At Np the calculation gives a quadrupole coupling eQVzz of +13.59 mm/s, from Vzz = +6.94 at 33° to its shortest bond (to Te) and η = 0.82, with Vzz in 10²¹ V/m².", "No quadrupole coupling is given as a value, since the f shell may be partly filled, and this calculation can't be relied on for which of its orbitals are filled.", "No hyperfine field is given, since at Np it usually comes mostly from the 5f electrons' orbital moment, which needs spin–orbit coupling.", "The remaining notes are on the crystal's structure and ground state.", "The ground state's band edges weren't searched for again with spin–orbit coupling, so its gap with that may be too wide."]}, "run_times": {"this_property": ["r²SCAN+rVV10 single point with electric field gradients (24 atoms, 192 k-points, spin-polarised, 800 eV cutoff): 36 min on 32 vCPUs (Intel Xeon)."]}}